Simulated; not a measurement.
{"material": "TiCu₂Al on InGaP₂(110)", "family": "metallic compounds on III–V and II–VI semiconductors", "design": {"semiconductor": "InGaP2", "face": "(110)", "contact": "TiCu2Al"}, "name": "TiCu₂Al on InGaP₂(110)", "semiconductor": "InGaP2", "semiconductor_face": "(110)", "contact": "TiCu2Al", "contact_structure": "relaxed from COD 1541231", "contact_space_group": "Fm-3m", "spin": "none, so any magnetic order is left out", "terminating_element": null, "segregated_element": null, "method": "Periodic cells of alternating semiconductor and contact, each with two interfaces and its own orientation of the contact, which takes the strain. The learned potential PET-MAD chose each cell's endings and arrangement. Our DFT code then relaxed all but the semiconductor's middle in r²SCAN (PAW, 480 eV). A barrier joins r²SCAN's Fermi level to the bulk's HSE06 band edges through the electrostatic potential in that middle, with spin–orbit coupling in the valence edge. It and the interface energy are means of the cell's two interfaces. The interface energy is against the bulk semiconductor and the strained contact, whose strain energy is the learned potential's, at the chemical potentials given, which are in the middle of any range that is left free, and against the pure element for any added atoms. That with no reservoir has each cell at the potentials that favour it least, of those that the two crystals allow with the difference between the two mixed elements held as given. A relaxation has settled once its forces are under 0.12 eV/Å and the next step promises under 0.03 eV, or once they are under 0.35 eV/Å and two steps have gained under 0.03 eV.", "check_against_measurements": {"summary": "This method failed its comparison with measurements on such contacts. Against 47 published barriers of cleanly laid contacts on III–V crystals, nearly all pure metals and two on an antimony-covered face, it was 0.30 eV off (root mean square), and 0.19 eV too low on average. The difference between two contacts on one crystal was 0.22 eV off, which is worse than the 0.17 eV of predicting none, though the difference between two semiconductors under one metal did beat that. These compounds, the ordered alloys and interface energies are unchecked. So these values are this method's, and aren't known to be a real contact's.", "properties": {}}, "notes": ["every interface is clean and at 0 K; the search lets the outer 3 to 4 Å of each crystal mix, which for a reactive metal can take up most or all of the contact, as that may be only 11 Å thick", "the search is short and can miss the lowest arrangement, and the barriers have no image lowering or band bending", "the k-mesh is shifted to leave out the zone's centre, so states at a band's very edge aren't sampled; a negative barrier means that the Fermi level lies in the band, and its size is rough", "VASP supplied the band edges' small steps from the k-mesh to the true extrema, and the spin–orbit shift", "the two mixed elements' chemical potentials differ as the energies of formation of InP and GaP do, or as nearly as the contact allows", "InGaP₂ is an ordered crystal, which stands for the alloy with equal parts"], "caution": "Some of these results are doubtful; see the notes after them.", "electron_barrier_eV": 0.73, "hole_barrier_eV": 1.01, "hse06_band_gap_eV": 1.73, "interface_energy_J_per_m2": 0.57, "interface_energy_with_no_reservoir_J_per_m2": 0.92, "values_are": "means over the cells", "cells_without_a_result": 0, "barrier_standard_error_eV": 0.1, "barrier_standard_error_is": "from the 0.14 eV by which such a contact's cells usually scatter", "chemical_potentials_against_the_elements_eV": {"In": -0.35, "Ga": -0.64, "P": -0.35, "Ti": -0.46, "Cu": -0.23, "Al": -0.46}, "cells": [{"contact_face": "(100)", "contact_strains_percent": [0.4, -4.5], "area_angstrom2": 68.6, "formula": "Al20Cu32Ga20In19P41Ti20", "electron_barrier_eV": 0.76, "hole_barrier_eV": 0.97, "interface_energy_J_per_m2": 0.84, "rough_electron_barriers_at_the_semiconductors_upper_and_lower_faces_from_the_field_in_its_middle_eV": [0.86, 0.66], "k_mesh": [6, 2, 1], "largest_force_eV_per_angstrom": 0.077, "relaxation_settled": true, "thickest_mixed_layer_angstrom": 0.0, "contact_atoms": 72, "contact_atoms_over_3.6_angstrom_from_the_semiconductors": 48, "structure_from_the_learned_potential": {"lattice_angstrom": [[0.0, 5.714, 0.0], [-12.006, 0.0, 0.0], [-3.385, 2.4, 40.724]], "species": ["Al", "Al", "Ti", "Al", "Ti", "Ti", "Al", "Ti", "Cu", "Cu", "Cu", "Cu", "Cu", "Cu", "Cu", "Cu", "Al", "Ti", "Al", "Al", "Ti", "Al", "Ti", "Ti", "P", "P", "P", "Ga", "Ga", "P", "In", "In", "In", "P", "P", "P", "P", "Ga", "P", "Ga", "Ga", "In", "In", "In", "P", "P", "P", "Ga", "P", "Ga", "P", "Ga", "P", "P", "In", "P", "In", "P", "In", "Ga", "P", "Ga", "P", "Ga", "P", "P", "In", "P", "In", "P", "In", "Ga", "P", "Ga", "P", "Ga", "P", "P", "In", "P", "In", "P", "In", "Ga", "P", "Ga", "P", "Ga", "P", "P", "P", "P", "In", "In", "In", "Ga", "Ga", "Ga", "P", "P", "In", "P", "P", "P", "Ti", "Ti", "Al", "Ti", "Al", "Ti", "Al", "Al", "Cu", "Cu", "Cu", "Cu", "Cu", "Cu", "Cu", "Cu", "Al", "Ti", "Al", "Ti", "Ti", "Al", "Ti", "Al", "Cu", "Cu", "Cu", "Cu", "Cu", "Cu", "Cu", "Cu", "Ti", "Ti", "Ti", "Ti", "Al", "Al", "Al", "Al", "Cu", "Cu", "Cu", "Cu", "Cu", "Cu", "Cu", "Cu"], "cartesian_positions_angstrom": [[-6.072, 0.259, -18.832], [-0.092, 5.93, -18.835], [-6.098, 3.076, -18.825], [-9.189, 3.102, -18.734], [-9.218, 5.931, -18.739], [-2.973, 5.918, -18.701], [-2.966, 3.096, -18.663], [-0.071, 3.118, -18.718], [-7.558, 4.591, -17.422], [-4.54, 1.672, -17.355], [-4.643, 4.501, -17.345], [-7.628, 1.666, -17.313], [-10.746, 1.573, -17.191], [-1.41, 1.562, -17.124], [-1.434, 4.584, -17.021], [-10.784, 4.683, -17.022], [-6.225, 3.151, -15.837], [-9.072, 3.215, -15.8], [-3.082, 5.915, -15.775], [-9.034, 0.303, -15.746], [-6.071, 0.333, -15.744], [-0.053, 3.032, -15.624], [-3.282, 3.121, -15.586], [-0.002, 5.77, -14.793], [-1.722, 1.711, -14.339], [-10.32, 1.778, -14.281], [-5.038, 1.949, -14.128], [-7.531, 4.751, -14.052], [-4.706, 5.03, -13.853], [-0.003, 4.646, -12.32], [-1.926, 2.978, -12.057], [-10.127, 2.944, -11.989], [-5.93, 2.722, -11.844], [-7.967, 4.228, -11.838], [-4.015, 4.391, -11.752], [-10.021, 1.294, -10.066], [-1.964, 1.365, -10.071], [-0.009, 5.714, -10.13], [-6.001, 1.222, -9.889], [-8.016, 5.686, -9.961], [-3.952, 5.768, -9.869], [-10.037, 2.83, -8.022], [-1.95, 2.853, -8.006], [-6.008, 2.891, -7.972], [-11.997, 4.436, -8.073], [-8.039, 4.389, -7.98], [-3.961, 4.387, -7.959], [-8.004, 0.0, -6.003], [-10.005, 1.308, -6.003], [-4.002, 0.0, -6.003], [-6.003, 1.308, -6.003], [0.0, 0.0, -6.003], [-2.001, 1.308, -6.003], [-8.004, 4.406, -4.002], [-10.005, 2.857, -4.002], [-4.002, 4.406, -4.002], [-6.003, 2.857, -4.002], [0.0, 4.406, -4.002], [-2.001, 2.857, -4.002], [-8.004, 0.0, -2.001], [-10.005, 1.308, -2.001], [-4.002, 0.0, -2.001], [-6.003, 1.308, -2.001], [0.0, 0.0, -2.001], [-2.001, 1.308, -2.001], [-8.004, 4.406, 0.0], [-10.005, 2.857, 0.0], [-4.002, 4.406, 0.0], [-6.003, 2.857, 0.0], [0.0, 4.406, 0.0], [-2.001, 2.857, 0.0], [-8.004, 0.0, 2.001], [-10.005, 1.308, 2.001], [-4.002, 0.0, 2.001], [-6.003, 1.308, 2.001], [0.0, 0.0, 2.001], [-2.001, 1.308, 2.001], [-8.004, 4.406, 4.002], [-10.005, 2.857, 4.002], [-4.002, 4.406, 4.002], [-6.003, 2.857, 4.002], [0.0, 4.406, 4.002], [-2.001, 2.857, 4.002], [-8.004, 0.0, 6.003], [-10.005, 1.308, 6.003], [-4.002, 0.0, 6.003], [-6.003, 1.308, 6.003], [0.0, 0.0, 6.003], [-2.001, 1.308, 6.003], [-8.004, 4.325, 7.891], [-3.996, 4.372, 7.936], [-0.022, 4.37, 7.935], [-5.988, 2.824, 8.049], [-10.036, 2.812, 8.053], [-2.011, 2.752, 8.176], [-8.036, 5.716, 9.738], [-4.136, 5.762, 9.836], [-11.794, 5.658, 9.868], [-9.892, 1.335, 10.143], [-6.134, 1.316, 10.232], [-1.903, 1.366, 10.678], [-4.568, 4.031, 11.451], [-8.025, 4.056, 11.536], [-11.216, 4.075, 11.559], [-6.303, 5.56, 12.37], [-9.624, 2.477, 12.429], [-6.345, 2.624, 12.592], [-0.554, 5.587, 12.812], [-9.565, 5.454, 12.866], [-3.335, 2.612, 12.904], [-3.378, 5.505, 12.921], [-0.562, 2.664, 12.934], [-7.906, 1.217, 14.083], [-7.906, 4.031, 14.107], [-5.03, 1.185, 14.234], [-10.981, 1.25, 14.32], [-5.082, 4.077, 14.336], [-10.943, 4.016, 14.412], [-1.923, 4.105, 14.441], [-1.937, 1.185, 14.553], [-9.392, 2.624, 15.77], [-9.388, 5.501, 15.789], [-6.53, 5.498, 15.788], [-6.528, 2.614, 15.797], [-3.548, 5.492, 15.868], [-3.53, 2.642, 15.857], [-0.423, 2.632, 15.936], [-0.391, 5.488, 15.912], [-1.997, 1.194, 17.368], [-10.846, 4.062, 17.363], [-7.99, 1.215, 17.401], [-5.048, 4.041, 17.351], [-10.853, 1.206, 17.379], [-7.985, 4.05, 17.383], [-5.034, 1.223, 17.37], [-1.992, 4.073, 17.355], [-3.494, 2.64, 18.881], [-0.433, 5.486, 18.861], [-9.446, 2.64, 18.97], [-6.489, 5.486, 18.888], [-0.458, 2.636, 18.876], [-9.448, 5.487, 18.968], [-6.479, 2.633, 18.922], [-3.499, 5.483, 18.862], [-1.98, 4.095, 20.387], [-11.041, 1.222, 20.467], [-7.856, 4.064, 20.511], [-4.974, 1.166, 20.395], [-11.066, 4.046, 20.476], [-7.884, 1.196, 20.503], [-4.974, 4.096, 20.428], [-1.976, 1.172, 20.349]]}, "structure_relaxed_in_r2scan": {"lattice_angstrom": [[0.0, 5.714, 0.0], [-12.006, 0.0, 0.0], [-3.386, 2.409, 40.69]], "species": ["Al", "Al", "Ti", "Al", "Ti", "Ti", "Al", "Ti", "Cu", "Cu", "Cu", "Cu", "Cu", "Cu", "Cu", "Cu", "Al", "Ti", "Al", "Al", "Ti", "Al", "Ti", "Ti", "P", "P", "P", "Ga", "Ga", "P", "In", "In", "In", "P", "P", "P", "P", "Ga", "P", "Ga", "Ga", "In", "In", "In", "P", "P", "P", "Ga", "P", "Ga", "P", "Ga", "P", "P", "In", "P", "In", "P", "In", "Ga", "P", "Ga", "P", "Ga", "P", "P", "In", "P", "In", "P", "In", "Ga", "P", "Ga", "P", "Ga", "P", "P", "In", "P", "In", "P", "In", "Ga", "P", "Ga", "P", "Ga", "P", "P", "P", "P", "In", "In", "In", "Ga", "Ga", "Ga", "P", "P", "In", "P", "P", "P", "Ti", "Ti", "Al", "Ti", "Al", "Ti", "Al", "Al", "Cu", "Cu", "Cu", "Cu", "Cu", "Cu", "Cu", "Cu", "Al", "Ti", "Al", "Ti", "Ti", "Al", "Ti", "Al", "Cu", "Cu", "Cu", "Cu", "Cu", "Cu", "Cu", "Cu", "Ti", "Ti", "Ti", "Ti", "Al", "Al", "Al", "Al", "Cu", "Cu", "Cu", "Cu", "Cu", "Cu", "Cu", "Cu"], "cartesian_positions_angstrom": [[-6.075, 0.246, -18.801], [-0.094, 5.93, -18.815], [-6.109, 3.038, -18.776], [-9.197, 3.094, -18.717], [-9.192, 5.936, -18.754], [-2.999, 5.901, -18.701], [-2.954, 3.096, -18.645], [-0.06, 3.13, -18.72], [-7.584, 4.566, -17.418], [-4.495, 1.675, -17.328], [-4.65, 4.474, -17.342], [-7.674, 1.669, -17.277], [-10.744, 1.565, -17.192], [-1.427, 1.586, -17.16], [-1.415, 4.598, -17.015], [-10.772, 4.68, -17.034], [-6.23, 3.14, -15.821], [-9.06, 3.214, -15.734], [-3.06, 5.914, -15.78], [-9.048, 0.289, -15.733], [-6.09, 0.331, -15.788], [-0.055, 3.032, -15.638], [-3.302, 3.126, -15.569], [-0.002, 5.767, -14.844], [-1.726, 1.701, -14.366], [-10.32, 1.753, -14.289], [-5.058, 1.923, -14.122], [-7.538, 4.772, -14.054], [-4.69, 5.011, -13.873], [0.006, 4.646, -12.336], [-1.915, 2.99, -12.085], [-10.116, 2.967, -12.012], [-5.936, 2.714, -11.837], [-7.954, 4.245, -11.833], [-4.018, 4.375, -11.747], [-10.02, 1.304, -10.082], [-1.965, 1.367, -10.088], [-0.008, 5.709, -10.15], [-6.002, 1.217, -9.878], [-8.021, 5.688, -9.958], [-3.949, 5.765, -9.88], [-10.041, 2.828, -8.035], [-1.947, 2.848, -8.02], [-6.007, 2.896, -7.979], [-11.998, 4.441, -8.072], [-8.042, 4.389, -7.973], [-3.959, 4.388, -7.957], [-8.004, 0.0, -6.003], [-10.005, 1.308, -6.003], [-4.002, 0.0, -6.003], [-6.003, 1.308, -6.003], [0.0, 0.0, -6.003], [-2.001, 1.308, -6.003], [-8.004, 4.406, -4.002], [-10.005, 2.857, -4.002], [-4.002, 4.406, -4.002], [-6.003, 2.857, -4.002], [0.0, 4.406, -4.002], [-2.001, 2.857, -4.002], [-8.004, 0.0, -2.001], [-10.005, 1.308, -2.001], [-4.002, 0.0, -2.001], [-6.003, 1.308, -2.001], [0.0, 0.0, -2.001], [-2.001, 1.308, -2.001], [-8.004, 4.406, 0.0], [-10.005, 2.857, 0.0], [-4.002, 4.406, 0.0], [-6.003, 2.857, 0.0], [0.0, 4.406, 0.0], [-2.001, 2.857, 0.0], [-8.004, 0.0, 2.001], [-10.005, 1.308, 2.001], [-4.002, 0.0, 2.001], [-6.003, 1.308, 2.001], [0.0, 0.0, 2.001], [-2.001, 1.308, 2.001], [-8.004, 4.406, 4.002], [-10.005, 2.857, 4.002], [-4.002, 4.406, 4.002], [-6.003, 2.857, 4.002], [0.0, 4.406, 4.002], [-2.001, 2.857, 4.002], [-8.004, 0.0, 6.003], [-10.005, 1.308, 6.003], [-4.002, 0.0, 6.003], [-6.003, 1.308, 6.003], [0.0, 0.0, 6.003], [-2.001, 1.308, 6.003], [-8.001, 4.336, 7.905], [-3.989, 4.351, 7.92], [0.003, 4.386, 7.955], [-5.991, 2.816, 8.066], [-10.021, 2.812, 8.062], [-1.974, 2.763, 8.176], [-8.022, 5.718, 9.768], [-4.14, 5.721, 9.84], [-11.811, 5.707, 9.898], [-9.884, 1.344, 10.155], [-6.112, 1.302, 10.236], [-1.962, 1.378, 10.651], [-4.531, 4.017, 11.488], [-8.005, 4.041, 11.556], [-11.222, 4.089, 11.594], [-6.314, 5.548, 12.399], [-9.621, 2.484, 12.441], [-6.335, 2.608, 12.591], [-0.58, 5.617, 12.793], [-9.539, 5.467, 12.886], [-3.324, 2.575, 12.915], [-3.409, 5.495, 12.977], [-0.567, 2.666, 12.921], [-7.907, 1.236, 14.064], [-7.915, 4.015, 14.136], [-5.049, 1.18, 14.231], [-10.988, 1.261, 14.286], [-5.108, 4.079, 14.346], [-10.93, 4.022, 14.369], [-1.924, 4.114, 14.423], [-1.941, 1.172, 14.573], [-9.406, 2.627, 15.743], [-9.42, 5.52, 15.835], [-6.551, 5.5, 15.766], [-6.526, 2.602, 15.828], [-3.544, 5.481, 15.897], [-3.534, 2.64, 15.842], [-0.432, 2.649, 15.911], [-0.38, 5.487, 15.886], [-1.977, 1.197, 17.347], [-10.869, 4.062, 17.359], [-7.992, 1.22, 17.398], [-5.058, 4.046, 17.327], [-10.884, 1.222, 17.38], [-7.996, 4.048, 17.354], [-5.041, 1.207, 17.362], [-1.974, 4.071, 17.347], [-3.501, 2.638, 18.843], [-0.444, 5.491, 18.87], [-9.448, 2.644, 18.927], [-6.49, 5.476, 18.874], [-0.461, 2.637, 18.869], [-9.45, 5.485, 18.956], [-6.486, 2.635, 18.923], [-3.501, 5.48, 18.851], [-1.993, 4.084, 20.377], [-11.013, 1.212, 20.46], [-7.873, 4.068, 20.511], [-4.978, 1.18, 20.38], [-11.046, 4.052, 20.445], [-7.914, 1.178, 20.495], [-4.972, 4.085, 20.437], [-1.983, 1.198, 20.33]]}}, {"contact_face": "(110)", "contact_strains_percent": [-4.5, -5.4], "area_angstrom2": 45.7, "formula": "Al14Cu28Ga13In12P29Ti15", "electron_barrier_eV": 0.69, "hole_barrier_eV": 1.04, "interface_energy_J_per_m2": 0.31, "rough_electron_barriers_at_the_semiconductors_upper_and_lower_faces_from_the_field_in_its_middle_eV": [0.6, 0.78], "k_mesh": [4, 4, 1], "largest_force_eV_per_angstrom": 0.075, "relaxation_settled": true, "thickest_mixed_layer_angstrom": 0.9, "contact_atoms": 57, "contact_atoms_over_3.6_angstrom_from_the_semiconductors": 40, "structure_from_the_learned_potential": {"lattice_angstrom": [[4.002, 5.714, 0.0], [-4.002, 5.714, 0.0], [1.876, 2.276, 43.094]], "species": ["Cu", "Cu", "Al", "Cu", "Al", "Cu", "Ti", "Ti", "Al", "Cu", "Al", "Ti", "Cu", "Ti", "Cu", "P", "P", "Cu", "Ga", "In", "In", "P", "P", "P", "P", "Ga", "Ga", "In", "In", "P", "P", "Ga", "P", "Ga", "P", "P", "In", "P", "In", "Ga", "P", "Ga", "P", "P", "In", "P", "In", "Ga", "P", "Ga", "P", "P", "In", "P", "In", "Ga", "P", "Ga", "P", "P", "P", "In", "In", "Ga", "Ga", "P", "P", "P", "Ti", "P", "Ti", "Ti", "P", "Cu", "Al", "Cu", "Cu", "Al", "Cu", "Cu", "Cu", "Cu", "Ti", "Ti", "Cu", "Al", "Al", "Ti", "Ti", "Cu", "Cu", "Cu", "Cu", "Al", "Al", "Ti", "Ti", "Cu", "Cu", "Cu", "Cu", "Al", "Al", "Ti", "Ti", "Cu", "Cu", "Cu", "Cu", "Al", "Al"], "cartesian_positions_angstrom": [[0.123, 5.816, -18.246], [-3.899, 5.807, -18.245], [-1.888, 7.19, -18.119], [0.117, 8.579, -18.253], [2.116, 7.197, -18.095], [0.109, 2.857, -18.144], [2.101, 4.383, -18.026], [-1.874, 4.392, -17.962], [0.065, 9.98, -16.114], [-1.896, 8.64, -15.993], [0.205, 4.335, -16.013], [0.099, 7.069, -15.987], [2.148, 8.597, -15.936], [0.128, 1.306, -15.945], [-1.883, 5.267, -15.304], [-1.857, 7.256, -14.22], [2.014, 7.128, -14.195], [0.133, 5.742, -13.839], [-0.111, 11.264, -13.845], [2.069, 8.588, -12.068], [-2.045, 8.572, -11.994], [0.02, 4.453, -12.025], [0.007, 10.088, -11.887], [1.995, 7.033, -10.044], [-1.979, 6.997, -10.018], [0.02, 5.668, -10.0], [-0.006, 11.466, -9.933], [2.006, 8.566, -8.018], [-1.996, 8.563, -8.014], [0.008, 4.399, -7.988], [0.002, 10.118, -7.986], [4.002, 5.714, -6.003], [-2.001, 7.021, -6.003], [0.0, 5.714, -6.003], [2.001, 7.021, -6.003], [0.0, 10.119, -4.002], [2.001, 2.857, -4.002], [0.0, 4.406, -4.002], [-2.001, 2.857, -4.002], [4.002, 5.714, -2.001], [-2.001, 7.021, -2.001], [0.0, 5.714, -2.001], [2.001, 7.021, -2.001], [0.0, 10.119, 0.0], [2.001, 2.857, 0.0], [0.0, 4.406, 0.0], [-2.001, 2.857, 0.0], [4.002, 5.714, 2.001], [-2.001, 7.021, 2.001], [0.0, 5.714, 2.001], [2.001, 7.021, 2.001], [0.0, 10.119, 4.002], [2.001, 2.857, 4.002], [0.0, 4.406, 4.002], [-2.001, 2.857, 4.002], [4.002, 5.714, 6.003], [-2.001, 7.021, 6.003], [0.0, 5.714, 6.003], [2.001, 7.021, 6.003], [-0.004, 10.028, 7.877], [-0.0, 4.388, 8.021], [2.04, 8.511, 8.067], [-2.042, 8.502, 8.087], [-0.001, 11.466, 9.631], [-0.012, 5.546, 10.12], [1.945, 7.039, 10.168], [-1.952, 7.06, 10.213], [-0.062, 10.193, 11.701], [-0.012, 1.2, 11.869], [0.008, 3.748, 11.92], [1.692, 8.613, 12.116], [-1.704, 8.574, 12.282], [0.033, 6.847, 12.756], [-0.16, 10.746, 13.983], [-2.111, 6.543, 13.963], [0.195, 4.936, 14.014], [-0.147, 2.543, 14.123], [2.064, 6.657, 14.071], [0.281, 8.397, 14.369], [-2.019, 4.512, 15.247], [-1.998, 8.672, 15.277], [1.98, 5.332, 16.119], [0.369, 0.91, 16.281], [-0.394, 6.602, 16.286], [2.0, 7.912, 16.212], [-0.008, 3.772, 16.346], [-0.024, 9.527, 16.417], [1.979, 3.681, 18.251], [-2.006, 3.869, 18.271], [0.029, 5.237, 18.521], [-0.054, 10.953, 18.536], [-0.063, 2.302, 18.508], [0.032, 8.021, 18.529], [1.985, 6.62, 18.325], [-2.014, 6.635, 18.519], [-0.039, 0.917, 20.683], [0.018, 6.621, 20.692], [1.988, 8.12, 20.404], [-2.01, 8.094, 20.542], [1.993, 5.129, 20.4], [-2.015, 5.167, 20.54], [-0.011, 3.771, 20.637], [-0.011, 9.482, 20.644], [1.988, 3.811, 22.699], [-2.008, 3.749, 22.682], [-0.026, 5.25, 22.939], [0.009, 10.948, 22.903], [0.006, 2.31, 22.89], [-0.025, 8.012, 22.905], [1.992, 6.623, 22.751], [-2.012, 6.633, 22.751]]}, "structure_relaxed_in_r2scan": {"lattice_angstrom": [[4.002, 5.714, 0.0], [-4.002, 5.714, 0.0], [1.868, 2.248, 43.149]], "species": ["Cu", "Cu", "Al", "Cu", "Al", "Cu", "Ti", "Ti", "Al", "Cu", "Al", "Ti", "Cu", "Ti", "Cu", "P", "P", "Cu", "Ga", "In", "In", "P", "P", "P", "P", "Ga", "Ga", "In", "In", "P", "P", "Ga", "P", "Ga", "P", "P", "In", "P", "In", "Ga", "P", "Ga", "P", "P", "In", "P", "In", "Ga", "P", "Ga", "P", "P", "In", "P", "In", "Ga", "P", "Ga", "P", "P", "P", "In", "In", "Ga", "Ga", "P", "P", "P", "Ti", "P", "Ti", "Ti", "P", "Cu", "Al", "Cu", "Cu", "Al", "Cu", "Cu", "Cu", "Cu", "Ti", "Ti", "Cu", "Al", "Al", "Ti", "Ti", "Cu", "Cu", "Cu", "Cu", "Al", "Al", "Ti", "Ti", "Cu", "Cu", "Cu", "Cu", "Al", "Al", "Ti", "Ti", "Cu", "Cu", "Cu", "Cu", "Al", "Al"], "cartesian_positions_angstrom": [[0.122, 5.864, -18.258], [-3.899, 5.852, -18.256], [-1.889, 7.227, -18.116], [0.116, 8.595, -18.24], [2.118, 7.23, -18.082], [0.11, 2.881, -18.156], [2.096, 4.43, -18.064], [-1.87, 4.438, -17.985], [0.067, 10.003, -16.125], [-1.891, 8.678, -16.034], [0.205, 4.343, -16.012], [0.109, 7.068, -15.967], [2.15, 8.621, -15.951], [0.138, 1.3, -15.908], [-1.88, 5.284, -15.271], [-1.854, 7.3, -14.275], [1.992, 7.163, -14.208], [0.158, 5.736, -13.821], [-0.174, 11.257, -13.84], [2.063, 8.585, -12.067], [-2.043, 8.526, -12.007], [0.03, 4.43, -12.01], [-0.011, 10.071, -11.883], [1.989, 7.02, -10.043], [-1.984, 6.972, -10.014], [0.021, 5.646, -9.996], [-0.015, 11.446, -9.938], [2.004, 8.555, -8.026], [-2.0, 8.549, -8.024], [0.006, 4.393, -7.981], [-0.002, 10.11, -7.982], [4.002, 5.714, -6.003], [-2.001, 7.021, -6.003], [0.0, 5.714, -6.003], [2.001, 7.021, -6.003], [0.0, 10.119, -4.002], [2.001, 2.857, -4.002], [0.0, 4.406, -4.002], [-2.001, 2.857, -4.002], [4.002, 5.714, -2.001], [-2.001, 7.021, -2.001], [0.0, 5.714, -2.001], [2.001, 7.021, -2.001], [0.0, 10.119, 0.0], [2.001, 2.857, 0.0], [0.0, 4.406, 0.0], [-2.001, 2.857, 0.0], [4.002, 5.714, 2.001], [-2.001, 7.021, 2.001], [0.0, 5.714, 2.001], [2.001, 7.021, 2.001], [0.0, 10.119, 4.002], [2.001, 2.857, 4.002], [0.0, 4.406, 4.002], [-2.001, 2.857, 4.002], [4.002, 5.714, 6.003], [-2.001, 7.021, 6.003], [0.0, 5.714, 6.003], [2.001, 7.021, 6.003], [0.003, 10.021, 7.869], [0.005, 4.41, 8.009], [2.054, 8.523, 8.052], [-2.043, 8.508, 8.085], [0.018, 11.455, 9.628], [0.001, 5.571, 10.127], [1.969, 7.053, 10.139], [-1.948, 7.09, 10.217], [-0.04, 10.208, 11.727], [-0.009, 1.215, 11.843], [0.001, 3.766, 11.938], [1.697, 8.593, 12.116], [-1.72, 8.601, 12.286], [0.039, 6.861, 12.754], [-0.123, 10.789, 13.98], [-2.088, 6.557, 13.971], [0.179, 4.955, 14.034], [-0.146, 2.548, 14.12], [2.06, 6.673, 14.077], [0.242, 8.416, 14.367], [-2.022, 4.541, 15.306], [-2.006, 8.65, 15.304], [1.977, 5.315, 16.069], [0.368, 0.902, 16.283], [-0.393, 6.58, 16.295], [1.988, 7.932, 16.186], [-0.001, 3.764, 16.359], [-0.037, 9.522, 16.431], [1.973, 3.688, 18.278], [-2.005, 3.87, 18.276], [0.026, 5.258, 18.559], [-0.057, 10.966, 18.563], [-0.07, 2.285, 18.534], [0.032, 8.005, 18.558], [1.983, 6.614, 18.288], [-2.017, 6.64, 18.523], [-0.036, 0.917, 20.729], [0.003, 6.622, 20.748], [1.983, 8.111, 20.387], [-2.016, 8.099, 20.552], [1.988, 5.136, 20.403], [-2.022, 5.159, 20.537], [-0.018, 3.772, 20.667], [-0.016, 9.482, 20.668], [1.984, 3.811, 22.732], [-2.015, 3.768, 22.713], [-0.026, 5.256, 23.019], [-0.004, 10.956, 22.965], [-0.002, 2.325, 22.931], [-0.028, 8.019, 22.958], [1.986, 6.636, 22.778], [-2.018, 6.638, 22.79]]}}], "notes_on_the_results": {"notes": ["in cell 2 the two interfaces together are rich in the semiconductor's anions, as the search could choose among a face's endings and add atoms; a real contact with fewer to draw on could have another barrier", "the search could add or remove atoms at the chemical potentials given, as if from a reservoir, and the interface energy includes what that gained; had the two crystals been their only source, with pure elements left over or the alloy's proportions shifted, the same cells would give 0.92 J/m², or less if those elements reacted in turn"]}, "run_times": ["structure search with the learned potential PET-MAD, 3 runs (111 to 164 atoms): 337 to 961 s each on 16 vCPUs (AMD EPYC, Intel Xeon).", "r²SCAN relaxation in our DFT code, 2 runs (111 to 152 atoms): 102 to 247 s each on 16 vCPUs (AMD EPYC, Intel Xeon).", "r²SCAN single point in our DFT code (152 atoms): 907 s on 16 vCPUs (AMD EPYC).", "r²SCAN single point in our DFT code (111 atoms): 117 s on 16 vCPUs (AMD EPYC)."]}